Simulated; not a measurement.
{"property": "binding energies and charge levels of a defect pair", "host": "monoclinic HfO₂", "formula": "HfO2", "space_group": "P2_1/c", "defect": "Sn on a site of Hf next to an interstitial Cu", "symbol": "Sn_Hf–Cu_i", "method": "The defects' values and the gaps are calculated by DFT, and not measured. The main ones are the hybrid HSE06's, with PBE0's and r²SCAN's beside them where those were obtained. The program is the DFT code, a plane-wave PAW code, at 420 eV, with one mean-value k-point in each supercell. In every functional the cell is held at r²SCAN's lattice, and the host's sites and the distances between them are r²SCAN's. At each charge r²SCAN relaxed many starts in the small cell (sites, bonds made or broken, spins and random moves), and the best of those in the main cell. HSE06 then relaxed the best few at the charges that might be stable, with further starts where a carrier might settle on one atom. PBE0, whose gap is wider, relaxed HSE06's lowest states again. Charged cells have Kumagai and Oba's correction (Phys. Rev. B 89, 195205), by our own code, with the static permittivity. Band edges are the perfect crystal's in the same functional, a hybrid's from a coarse mesh plus r²SCAN's change to a fine one, and they aren't shifted to the measured gap. As a check of the size, r²SCAN's lowest structures were relaxed again in the large cell. There is no spin–orbit coupling, dispersion term or vibrational energy. Each run's spin is collinear and fixed. Open shells with no net spin were tried only on dangling bonds in a covalent crystal, or where some moments had turned over by themselves. Holes on separate anions were mostly tried only with parallel spins, so their net spin is undecided.", "known_error": "Against 60 measured levels of pairs, most of them in Si and none a deep one in an oxide, this method's HSE06 missed by 0.09 eV on average and by at most 0.42, so close levels or spins may be in the wrong order, and 14 of the 60 came out metastable or at or beyond a band's edge. Against 18 measured binding energies HSE06 missed by 0.21 eV on average and by at most 0.74, nearly always binding too strongly. Other functionals' values weren't checked against measurements. Levels in wide-gap oxides and nitrides are probably less sure, since they move with the share of exact exchange. The large cell moved about 95% of r²SCAN's levels and bindings by 0.09 eV or less, though it tends to move a layered host's further. Searching 61 defects again, with three times the random moves, found a lower state in HSE06 for 5 of them, by 0.2 to 0.5 eV, and at 7 of 183 stable charges.", "definitions": "The two parts are nearest neighbours of their kinds of site, and an interstitial lies beside its partner or on an atom beside it. A binding energy is the separate parts' energy less the pair's, so it's positive where they attract. At a fixed charge the parts share it in the cheapest way that their counted states allow, which may leave a hole (h⁺) or an electron (e⁻) to the crystal. At a given Fermi level each has its own stable charge, and electrons come and go at that level. A neutral defect is the lowest of its neutral state and its charged ones with their carriers given to the crystal, at the band's edge or self-trapped. Each charge has the lowest sites, shape and spin that were found for it, so a level may join states on unlike sites. Levels are thermodynamic. Stable charges, structures and unlabelled values are HSE06's. A level at or just beyond an edge is of a localised state, and may lie inside the real gap, above all where HSE06's is too narrow. Another functional's values are for the same charges, from its own valence band, and may lie outside its own gap. They're left out where no such state was obtained in it, or its lowest isn't counted. A state isn't counted if a carrier has over 30% of its weight spread on the far half of the atoms, so shallow, hydrogen-like levels are missing, and such a donor or acceptor shows as charged across the gap. Nor is one in which the host breaks down at an extreme charge, by joining its anions with more holes than the parts bring or by further atoms leaving their sites, though most that have a milder charge's shape do count, as do most pairs with v_O at +2. Such states weren't searched in full. A state's energy is its cell's less the perfect cell's, with its electrons exchanged at the valence band's top and no reservoir for its atoms. Its nearest atoms are in Å from its middle. An atom's moment is the spin in its share of the cell, which can be a neighbour's dangling bond's. A small v is a vacancy.", "notes_with_values_in_HSE06_unless_they_name_another_method": ["Some of these results are doubtful; see the notes after them."], "band_gap_eV": {"HSE06": 5.69, "PBE0": 6.45, "r2SCAN": 4.59}, "binding_energies": {"at_fixed_charge": [{"reaction": "Sn_Hf(0) + Cu_i(+3) → Sn_Hf–Cu_i(+3)", "binding_eV": {"HSE06": 0.14, "PBE0": 0.13, "r2SCAN": 0.13, "r2SCAN_in_the_large_cell": 0.06}}, {"reaction": "Sn_Hf(0) + Cu_i(+2) → Sn_Hf–Cu_i(+2)", "binding_eV": {"HSE06": 0.1, "PBE0": 0.11, "r2SCAN": 0.07, "r2SCAN_in_the_large_cell": 0.08}}, {"reaction": "Sn_Hf(0) + Cu_i(+1) → Sn_Hf–Cu_i(+1)", "binding_eV": {"HSE06": 0.09, "PBE0": 0.09, "r2SCAN": 0.05, "r2SCAN_in_the_large_cell": 0.05}}, {"reaction": "Sn_Hf(-2) + Cu_i(+1) → Sn_Hf–Cu_i(-1)", "binding_eV": {"HSE06": 0.91, "PBE0": 0.91, "r2SCAN": 0.88, "r2SCAN_in_the_large_cell": 0.91}}, {"reaction": "Sn_Hf(-2) + Cu_i(-1) → Sn_Hf–Cu_i(-3)", "doubt": "Undecided, since in HSE06 it would move by +0.3 eV with the rearranged states that aren't counted.", "binding_eV": {"HSE06": 0.19, "PBE0": 0.19, "r2SCAN": 0.17, "r2SCAN_in_the_large_cell": 0.16}}], "by_fermi_level_in_HSE06": [{"fermi_level": "the host's own trapped hole's", "reaction": "Sn_Hf(+1) + Cu_i(+3) + e⁻ → Sn_Hf–Cu_i(+3)", "binding_eV": {"HSE06": 0.08}}, {"fermi_level": "mid-gap", "reaction": "Sn_Hf(0) + Cu_i(+1) → Sn_Hf–Cu_i(+1)", "binding_eV": {"HSE06": 0.09}}, {"fermi_level": "the conduction band's bottom", "reaction": "Sn_Hf(-2) + Cu_i(-1) → Sn_Hf–Cu_i(-3)", "doubt": "Undecided, since in HSE06 it would move by +0.3 eV with the rearranged states that aren't counted.", "binding_eV": {"HSE06": 0.19}}], "between_neutral_defects_in_HSE06": {"binding_eV": {"HSE06": 0.83}, "with_their_carriers_in_the_crystal": []}}, "stable_charges_in_HSE06": [3, 2, 1, -1, -3], "charge_transition_levels": [{"transition": "(+3/+2)", "above_valence_band_eV": {"HSE06": 0.61, "PBE0": 0.98, "r2SCAN": 0.36, "r2SCAN_in_the_large_cell": 0.31}, "below_conduction_band_in_HSE06_eV": 5.07}, {"transition": "(+2/+1)", "above_valence_band_eV": {"HSE06": 2.42, "PBE0": 2.8, "r2SCAN": 1.7, "r2SCAN_in_the_large_cell": 1.72}, "below_conduction_band_in_HSE06_eV": 3.27}, {"transition": "(+1/-1)", "above_valence_band_eV": {"HSE06": 4.13, "PBE0": 4.53, "r2SCAN": 3.4, "r2SCAN_in_the_large_cell": 3.39}, "below_conduction_band_in_HSE06_eV": 1.56}, {"transition": "(-1/-3)", "above_valence_band_eV": {"HSE06": 5.21, "PBE0": 5.61, "r2SCAN": 4.37, "r2SCAN_in_the_large_cell": 4.38}, "below_conduction_band_in_HSE06_eV": 0.47}], "levels_of_metastable_charges_between": [{"transition": "(+1/0)", "above_valence_band_eV": {"HSE06": 4.26, "r2SCAN": 3.5}, "below_conduction_band_in_HSE06_eV": 1.43}, {"transition": "(0/-1)", "above_valence_band_eV": {"HSE06": 4.0, "r2SCAN": 3.29}, "below_conduction_band_in_HSE06_eV": 1.69}, {"transition": "(-1/-2)", "above_valence_band_eV": {"HSE06": 5.41, "r2SCAN": 4.57}, "below_conduction_band_in_HSE06_eV": 0.28}, {"transition": "(-2/-3)", "above_valence_band_eV": {"HSE06": 5.02, "r2SCAN": 4.18}, "below_conduction_band_in_HSE06_eV": 0.67}], "parts_alone": {"Sn_Hf": {"stable_charges_in_HSE06": [1, 0, -2], "charge_transition_levels": [{"transition": "(+1/0)", "above_valence_band_eV": {"HSE06": 0.16, "PBE0": 0.54}, "below_conduction_band_in_HSE06_eV": 5.53}, {"transition": "(0/-2)", "above_valence_band_eV": {"HSE06": 4.54, "PBE0": 4.94, "r2SCAN": 3.82, "r2SCAN_in_the_large_cell": 3.82}, "below_conduction_band_in_HSE06_eV": 1.15}], "levels_of_metastable_charges_between": [{"transition": "(0/-1)", "above_valence_band_eV": {"HSE06": 4.76, "PBE0": 5.17, "r2SCAN": 4.01, "r2SCAN_in_the_large_cell": 4.01}, "below_conduction_band_in_HSE06_eV": 0.92}, {"transition": "(-1/-2)", "above_valence_band_eV": {"HSE06": 4.31, "PBE0": 4.71, "r2SCAN": 3.62, "r2SCAN_in_the_large_cell": 3.63}, "below_conduction_band_in_HSE06_eV": 1.37}]}, "Cu_i": {"stable_charges_in_HSE06": [3, 2, 1, -1], "charge_transition_levels": [{"transition": "(+3/+2)", "above_valence_band_eV": {"HSE06": 0.58, "PBE0": 0.96, "r2SCAN": 0.31, "r2SCAN_in_the_large_cell": 0.33}, "below_conduction_band_in_HSE06_eV": 5.1}, {"transition": "(+2/+1)", "above_valence_band_eV": {"HSE06": 2.4, "PBE0": 2.79, "r2SCAN": 1.68, "r2SCAN_in_the_large_cell": 1.69}, "below_conduction_band_in_HSE06_eV": 3.28}, {"transition": "(+1/-1)", "above_valence_band_eV": {"HSE06": 4.85, "PBE0": 5.25, "r2SCAN": 4.02, "r2SCAN_in_the_large_cell": 4.01}, "below_conduction_band_in_HSE06_eV": 0.84}], "levels_of_metastable_charges_between": [{"transition": "(+1/0)", "above_valence_band_eV": {"HSE06": 5.0, "PBE0": 5.4, "r2SCAN": 4.15, "r2SCAN_in_the_large_cell": 4.14}, "below_conduction_band_in_HSE06_eV": 0.69}, {"transition": "(0/-1)", "above_valence_band_eV": {"HSE06": 4.71, "PBE0": 5.1, "r2SCAN": 3.88, "r2SCAN_in_the_large_cell": 3.87}, "below_conduction_band_in_HSE06_eV": 0.98}]}}, "states": [{"method": "HSE06", "charge": 3, "stable_for_fermi_levels_eV": [0.0, 0.61], "net_spin_μB": 0, "structure": "One Cu lies between the sites, with 4 O at 1.80 to 1.81 Å and 2 Hf at 2.59 Å. One Sn lies on a 7-fold site of Hf, with 7 O at 2.02 to 2.39 Å. Those two atoms are 3.76 Å apart.", "energy_eV": {"HSE06": 3072.058}, "of_which_Kumagai_Oba_correction_eV": 0.945, "nearest_atoms": ["Cu -0.39 0.06 -1.84", "Sn 0.39 -0.06 1.84", "O 0.07 -1.51 -2.60", "O -0.85 1.62 -1.06", "O -0.41 -0.74 -0.22", "O -0.38 0.85 -3.46", "O -0.71 -1.61 2.52", "O -1.36 0.95 1.54", "O 1.07 1.28 3.26", "O 1.86 -1.25 0.88", "O 1.47 1.39 0.65", "O 1.60 -1.22 3.54", "Hf 1.57 -0.16 -3.51", "Hf -2.35 0.28 -0.16", "O -2.72 -1.18 -1.69", "O 1.95 1.29 -1.97", "Hf -1.69 2.53 -2.92"], "next_state_found": {"method": "HSE06", "higher_by_eV": {"HSE06": 0.03}, "net_spin_μB": 0, "structure": "One Cu lies between the sites, with 4 O at 1.80 to 1.81 Å, 1 Sn at 2.57 Å and 1 Hf at 2.59 Å. One Sn lies 0.31 Å from a 7-fold site of Hf, with 7 O at 2.02 to 2.28 Å and 1 Cu at 2.57 Å. Those two atoms are 2.57 Å apart."}}, {"method": "HSE06", "charge": 2, "stable_for_fermi_levels_eV": [0.61, 2.42], "net_spin_μB": 1, "structure": "One Sn lies on a 7-fold site of Hf, with 7 O at 2.03 to 2.36 Å and 1 Cu at 2.52 Å. One Cu lies between the sites, with 4 O at 1.90 to 1.92 Å, 1 Sn at 2.52 Å and 1 Hf at 2.56 Å. Those two atoms are 2.52 Å apart. Its largest moments, in μB, are 0.64 on Cu.", "energy_eV": {"HSE06": 3072.671}, "of_which_Kumagai_Oba_correction_eV": 0.486, "nearest_atoms": ["Sn -0.91 0.10 0.87", "Cu 0.91 -0.10 -0.87", "O 1.44 -1.74 -1.67", "O 0.42 1.54 -0.05", "O 0.93 0.73 -2.59", "O 0.98 -0.92 0.87", "O -2.36 1.26 1.69", "O -0.01 0.78 2.59", "O -1.84 -1.42 1.91", "O -1.38 -1.27 -0.68", "O -1.89 1.21 -0.97", "Hf 2.84 -0.32 -2.53", "O 3.27 1.14 -1.00", "Hf -0.35 2.35 -1.96", "Hf 2.23 -2.54 0.23"], "next_state_found": {"method": "HSE06", "higher_by_eV": {"HSE06": 0.05}, "net_spin_μB": 1, "structure": "One Cu lies between the sites, with 4 O at 1.90 to 1.91 Å and 2 Hf at 2.55 Å. One Sn lies on a 7-fold site of Hf, with 7 O at 2.03 to 2.25 Å. Those two atoms are 2.97 Å apart. Its largest moments, in μB, are 0.64 on Cu."}}, {"method": "HSE06", "charge": 1, "stable_for_fermi_levels_eV": [2.42, 4.13], "net_spin_μB": 0, "structure": "One Sn lies on a 7-fold site of Hf, with 7 O at 2.04 to 2.56 Å and 1 Cu at 2.53 Å. One Cu lies between the sites, with 5 O at 1.94 to 2.52 Å, 1 Sn at 2.53 Å and 3 Hf at 2.68 to 2.82 Å. Those two atoms are 2.53 Å apart.", "energy_eV": {"HSE06": 3075.087}, "of_which_Kumagai_Oba_correction_eV": 0.149, "nearest_atoms": ["Sn -0.51 0.24 1.13", "Cu 0.51 -0.24 -1.13", "O 1.19 0.99 -2.47", "O 1.73 -1.76 -1.49", "O -1.15 -1.12 -0.46", "O 0.27 0.92 2.89", "O 1.23 -0.85 1.20", "O -2.06 1.36 1.89", "O 0.62 1.71 0.20", "O -1.57 -1.28 2.13", "O -0.71 -1.32 -3.09", "O -1.73 1.39 -0.80", "Hf 2.96 -0.17 -2.20", "Hf -0.06 -2.87 -1.74", "Hf -0.12 2.46 -1.71", "Hf -2.31 -0.14 -2.14"], "next_state_found": {"method": "HSE06", "higher_by_eV": {"HSE06": 0.07}, "net_spin_μB": 0, "structure": "One Cu lies between the sites, with 5 O at 1.92 to 2.49 Å and 3 Hf at 2.54 to 2.72 Å. One Sn lies on a 7-fold site of Hf, with 7 O at 2.03 to 2.32 Å. Those two atoms are 3.19 Å apart."}}, {"method": "HSE06", "charge": 0, "stable_for_fermi_levels_eV": null, "net_spin_μB": 1, "structure": "One Cu lies between the sites, with 5 O at 1.97 to 2.50 Å, 1 Sn at 2.45 Å and 2 Hf at 2.75 Å. One Sn lies on a 7-fold site of Hf, with 6 O at 2.03 to 2.57 Å and 1 Cu at 2.45 Å. Those two atoms are 2.45 Å apart. Its largest moments, in μB, are 0.34 on Sn and 0.10 on O.", "energy_eV": {"HSE06": 3079.348}, "of_which_Kumagai_Oba_correction_eV": 0}, {"method": "HSE06", "charge": -1, "stable_for_fermi_levels_eV": [4.13, 5.21], "net_spin_μB": 0, "structure": "One Cu lies between the sites, with 3 O at 1.97 to 2.09 Å, 1 Sn at 2.41 Å and 2 Hf at 2.72 to 2.76 Å. One Sn lies on a 7-fold site of Hf, with 5 O at 2.07 to 2.36 Å and 1 Cu at 2.41 Å. Those two atoms are 2.41 Å apart.", "energy_eV": {"HSE06": 3083.346}, "of_which_Kumagai_Oba_correction_eV": 0.028, "nearest_atoms": ["Cu -0.43 0.28 1.09", "Sn 0.43 -0.28 -1.09", "O -1.17 -0.93 2.45", "O -1.72 1.76 1.52", "O -0.31 -0.91 -2.93", "O 1.29 1.44 0.80", "O -0.65 -2.02 -0.21", "O -1.45 0.91 -1.26", "O 2.15 -1.46 -1.98", "O 1.69 1.41 -2.14", "O 0.65 1.31 3.23", "Hf 0.08 2.86 1.78", "O 1.80 -1.47 0.95", "Hf -2.95 0.19 2.21", "Hf 0.08 -2.46 1.71", "Hf 2.29 0.17 2.19"], "next_state_found": {"method": "HSE06", "higher_by_eV": {"HSE06": 0.03}, "net_spin_μB": 0, "structure": "One Cu lies between the sites, with 4 O at 1.94 to 2.34 Å, 1 Sn at 2.50 Å and 3 Hf at 2.70 to 2.80 Å. One Sn lies on a 7-fold site of Hf, with 5 O at 2.03 to 2.40 Å and 1 Cu at 2.50 Å. Those two atoms are 2.50 Å apart."}}, {"method": "HSE06", "charge": -2, "stable_for_fermi_levels_eV": null, "net_spin_μB": 1, "structure": "One Cu lies between the sites, with 4 O at 2.00 to 2.37 Å, 1 Sn at 2.53 Å and 3 Hf at 2.67 to 2.81 Å. One Sn lies on a 7-fold site of Hf, with 6 O at 2.06 to 2.61 Å and 1 Cu at 2.53 Å. Those two atoms are 2.53 Å apart. Its largest moments, in μB, are 0.27 on Cu and 0.14 on Hf.", "energy_eV": {"HSE06": 3088.751}, "of_which_Kumagai_Oba_correction_eV": 0.217}, {"method": "HSE06", "charge": -3, "stable_for_fermi_levels_eV": [5.21, 5.69], "net_spin_μB": 0, "structure": "One Cu lies between the sites, with 4 O at 2.02 to 2.58 Å, 1 Sn at 2.58 Å and 4 Hf at 2.60 to 2.77 Å. One Sn lies on a 7-fold site of Hf, with 6 O at 2.09 to 2.56 Å and 1 Cu at 2.58 Å. Those two atoms are 2.58 Å apart.", "energy_eV": {"HSE06": 3093.769}, "of_which_Kumagai_Oba_correction_eV": 0.576, "nearest_atoms": ["Cu -0.27 -1.26 -0.09", "Sn 0.27 1.26 0.09", "O -1.76 0.10 -0.11", "O -1.17 -2.72 1.10", "O -0.89 2.81 0.88", "O -0.55 1.92 -1.84", "O 2.01 2.45 -1.00", "O 1.51 2.33 1.91", "O 1.02 -0.45 1.85", "O 1.90 -0.61 -1.34", "Hf 0.73 -1.85 -2.41", "Hf -2.78 -1.46 0.66", "Hf 0.28 -3.89 0.09", "Hf 2.42 -1.41 0.53", "O -1.00 -0.72 -2.75", "O -0.41 -3.49 -1.86", "Hf -0.16 -1.85 2.83"], "next_state_found": {"method": "HSE06", "higher_by_eV": {"HSE06": 0.29}, "net_spin_μB": 0, "structure": "One Cu lies between the sites, with 4 O at 1.92 to 2.42 Å and 5 Hf at 2.56 to 2.83 Å. One Sn lies on a 7-fold site of Hf, with 7 O at 2.13 to 2.61 Å. Those two atoms are 3.38 Å apart."}}, {"method": "HSE06", "charge": -4, "stable_for_fermi_levels_eV": null, "net_spin_μB": 1, "structure": "One Cu lies between the sites, with 4 O at 2.02 to 2.60 Å, 1 Sn at 2.59 Å and 4 Hf at 2.61 to 2.79 Å. One Sn lies on a 7-fold site of Hf, with 6 O at 2.09 to 2.56 Å and 1 Cu at 2.59 Å. Those two atoms are 2.58 Å apart. Its largest moments, in μB, are 0.24 on Hf and 0.24 on Hf.", "energy_eV": {"HSE06": 3099.818}, "of_which_Kumagai_Oba_correction_eV": 1.03}, {"method": "HSE06", "charge": -5, "stable_for_fermi_levels_eV": null, "net_spin_μB": 0, "structure": "One Sn lies on a 7-fold site of Hf, with 6 O at 2.09 to 2.55 Å and 1 Cu at 2.59 Å. One Cu lies between the sites, with 3 O at 2.02 to 2.52 Å, 1 Sn at 2.59 Å and 4 Hf at 2.61 to 2.80 Å. Those two atoms are 2.59 Å apart.", "energy_eV": {"HSE06": 3105.977}, "of_which_Kumagai_Oba_correction_eV": 1.657}], "search": {"charges_tried": [-5, -4, -3, -2, -1, 0, 1, 2, 3, 4], "r2SCAN_relaxations_in_the_small_cell": 590, "r2SCAN_relaxations_in_the_main_cell": 68, "HSE06_relaxations": 41}, "host_crystal": {"lattice": "relaxed in r²SCAN", "primitive_cell_Å": ["5.1140 0.0000 -0.0063", "0.0000 5.1815 0.0000", "-0.8642 0.0000 5.2243"], "atoms_Å": ["Hf 0.8923 0.2168 1.5230", "Hf 3.3574 4.9648 3.6950", "Hf 3.7896 2.8075 1.0828", "Hf 0.4602 2.3740 4.1351", "O -0.1845 3.8465 2.7241", "O 4.4343 1.3350 2.4938", "O 4.0022 1.2557 5.1060", "O 0.2476 3.9258 0.1120", "O 1.6318 0.8613 3.4243", "O 2.6180 4.3202 1.7937", "O 2.1859 3.4521 4.4058", "O 2.0639 1.7294 0.8121"], "static_permittivity_in_r2SCAN_xx_yy_zz": [19.8, 18.3, 15.0], "supercells": {"small": {"atoms": 96, "nearest_image_Å": 10.6}, "main": {"atoms": 144, "nearest_image_Å": 12.4, "matrix": [[-1, 2, -1], [1, 2, 1], [2, -1, -1]], "k_point": [0.23, -0.23, -0.208]}, "large": {"atoms": 288, "nearest_image_Å": 15.9}}}, "notes_on_the_results": {"notes_with_values_in_HSE06_unless_they_name_another_method": ["Sn_Hf–Cu_i(-3) has more electrons than such parts usually hold, near the conduction band, so some may be the host's own.", "Sn_Hf–Cu_i(-3) has a state in which atoms of the host have left their sites, which isn't counted, whether the host or a guest holds the further electrons. It would lie under the more positive charges for a Fermi level above 5.05 eV. The state that is given lies 0.32 eV above it.", "In HSE06 the host traps a hole by itself, 0.10 eV from the band's edge, so a further one that a defect holds no more than 0.05 eV deeper isn't counted."]}, "run_times": ["search of many r²SCAN relaxations, four at a time, in the small cell, 13 runs (96 to 97 atoms): 2,149 to 4,858 s each on 16 vCPUs (AMD EPYC, Intel Xeon).", "r²SCAN relaxation, in the main cell, 69 runs: 79 to 524 s each on 8 vCPUs (AMD EPYC, Intel Xeon).", "HSE06 band edges, in the primitive cell (12 atoms): 17 s on 32 vCPUs (AMD EPYC).", "r²SCAN band edges, in the primitive cell, 2 runs (12 atoms): 8 to 42 s each on 32 vCPUs (AMD EPYC).", "HSE06 relaxation, in the main cell, 42 runs: 7 to 26 s each on one H100.", "r²SCAN relaxation, in the large cell: 94 s on 32 vCPUs (AMD EPYC).", "r²SCAN relaxation, in the large cell, 5 runs: 7 to 13 s each on one H100.", "PBE0 relaxation, in the main cell, 6 runs: 7 to 13 s each on one H100.", "PBE0 band edges, in the primitive cell (12 atoms): 15 s on 32 vCPUs (AMD EPYC)."]}